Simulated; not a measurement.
{"material": "Ru(0001) on TiO₂-ended BaTiO₃(001) (cubic perovskite structure)", "family": "metal films on oxides and halides", "design": {"metal": "Ru(0001)", "substrate": "BaTiO3(001):TiO2"}, "interface": "Ru(0001) on TiO₂-ended BaTiO₃(001) (cubic perovskite structure)", "metal_structure": "hcp", "model": "A clean film on a clean face, at 0 K. It is strained to a common cell with at least six of its atoms to a layer, and never to a smaller one or a multiple of that, even where the two lattices match, so it usually meets the face at many different sites. The work of adhesion is the work to part them, or twice the metal's surface energy if that is less. The contact angle follows from it by the Young–Dupré equation.", "method": "r²SCAN+rVV10 with PAW at 450 eV, in the DFT code. The learned potential PET-MAD searched for the face's reconstruction and the film's placing, and DFT relaxed the lowest that it found, with the ceramic's lower half held and the film's outer layers rigid. There is no dipole correction. Each material's crystal and surface energy, and an insulator's band edges, were calculated once beforehand, and aren't among this design's timed runs.", "check_against_measurements": {"summary": "The work of adhesion was compared with published wetting, mostly read at second hand (Harding 1970, Ogino 1973, Li 1992, Gladkikh 2015, and others). Nearly all is of liquid drops, whose works were divided by 0.78, the median ratio of the liquids' measured tensions to the calculated surface energies. On 46 pairs, changes were 0.73 J/m² off, against 0.84 for predicting none, but changes of substrate alone were no better than predicting none, and Fe, Co and Ni on silica came out about 1 J/m² too low. So the least change is supported only for a change of metal. A single contact angle, fitted to all pairs, does better, at 0.60. Pairs that reacted in the laboratory were left out, though some are allowed here, such as Ti on MgO. The angle was not scored, and the height and the barrier are unchecked. Three pairs that were found later, on Y₂O₃ and BaTiO₃, were missed by 0.4 to 0.6 J/m², and leave those figures nearly as they are. Only 16 of the listed crystals were compared, so the rest are unchecked, as are films of Sb, Bi and compounds.", "properties": {"work of adhesion": {"bar": "missed, with an error in a change of 0.73 J/m² where at most 0.45 was allowed, and 73% of signs right where 80% were needed", "least_change_taken_as_resolved": "0.8 J/m²"}}, "failed": {"a work of adhesion's change between two substrates": "an error in a change of 0.68 J/m², against a bar of 0.45 and 0.60 for predicting no change"}}, "known_limit": "The work to part is the strained film's, while the metal's surface energy is the unstrained one. The contact angle, the cap on the work of adhesion and any interface energy therefore mix the two, and may be biased where the strain changes the film's area by over 5%, as it does in this cell. The size of that bias wasn't calculated.", "warnings": ["A barrier below about 1 eV may be no barrier at all, since r²SCAN's Fermi level stops near its own conduction edge, which lies up to 0.8 eV below HSE06's.", "There is no Hubbard U, and no spin unless the metal is a magnet, so electrons that pass to the oxide's cations are poorly described."], "work_of_adhesion_J_per_m2": 2.21, "work_to_part_J_per_m2": 2.21, "work_to_part_before_sides_relax_J_per_m2": 2.78, "work_to_part_by_PET_MAD_J_per_m2": 1.54, "given_back_as_sides_relax_J_per_m2": {"film": 0.19, "ceramic": 0.37}, "contact_angle_degrees": 108, "metal_surface_energy_J_per_m2": 3.24, "ceramic_surface_energy_mean_of_both_faces_J_per_m2": 1.28, "first_layer_above_highest_ceramic_atom_angstrom": 2.02, "first_layer_to_nearest_ceramic_atom": {"Ru–Ba": {"least_angstrom": 4.24, "mean_angstrom": 4.45, "film_atoms": 12, "film_atoms_near_the_least": 10, "near_means_within_angstrom": 0.35}, "Ru–O": {"least_angstrom": 2.11, "mean_angstrom": 2.27, "film_atoms": 12, "film_atoms_near_the_least": 10, "near_means_within_angstrom": 0.35}, "Ru–Ti": {"least_angstrom": 2.4, "mean_angstrom": 2.75, "film_atoms": 12, "film_atoms_near_the_least": 6, "near_means_within_angstrom": 0.35}}, "in_the_top_angstrom_of_a_cell_of_the_bare_face": "2 O and 1 Ti", "area_angstrom2": 79.3, "film_principal_strains": [0.0447, 0.0052], "angle_as_laid_between_film_shortest_in_plane_bond_and_face_shortest_repeat_degrees": 14.0, "k_mesh": [5, 2, 1], "electron_barrier_with_HSE06_edges_eV": 0.2, "ceramic_HSE06_gap_on_its_mesh_eV": 3.25, "barrier_range_over_the_middle_atoms_eV": 0.42, "barrier_definition": "The bulk's HSE06 conduction edge, lined up on the electrostatic potential at the slab's middle atoms, less the slab's r²SCAN+rVV10 Fermi level. The range is the span of those atoms' line-ups. That span is between single sites of a thin, relaxed slab, and isn't the mean's error. In 173 test designs the innermost atoms alone moved the mean by at most about 0.25 eV.", "bulk_HSE06_and_r2SCAN_edges_seconds_on_16_CPUs": 14, "structure_relaxed_by_PET_MAD": {"cell_angstrom": [[3.982, 3.982, 0.0], [-7.965, 11.947, 0.0], [0.0, 0.0, 29.483]], "elements": ["Ba", "Ba", "Ba", "Ba", "Ba", "O", "O", "O", "O", "O", "Ti", "Ti", "Ti", "Ti", "Ti", "O", "O", "O", "O", "O", "O", "O", "O", "O", "O", "Ba", "Ba", "Ba", "Ba", "Ba", "O", "O", "O", "O", "O", "Ti", "Ti", "Ti", "Ti", "Ti", "O", "O", "O", "O", "O", "O", "O", "O", "O", "O", "Ba", "Ba", "Ba", "Ba", "Ba", "O", "O", "O", "O", "O", "Ti", "Ti", "Ti", "Ti", "Ti", "O", "O", "O", "O", "O", "O", "O", "O", "O", "O", "Ru", "Ru", "Ru", "Ru", "Ru", "Ru", "Ru", "Ru", "Ru", "Ru", "Ru", "Ru", "Ru", "Ru", "Ru", "Ru", "Ru", "Ru", "Ru", "Ru", "Ru", "Ru", "Ru", "Ru", "Ru", "Ru", "Ru", "Ru", "Ru", "Ru", "Ru", "Ru", "Ru", "Ru", "Ru", "Ru", "Ru", "Ru", "Ru", "Ru", "Ru", "Ru", "Ru", "Ru", "Ru", "Ru", "Ru", "Ru"], "positions_angstrom": [[-3.976, 7.972, 5.522], [-3.976, 11.954, 5.522], [0.006, 0.007, 5.522], [0.006, 3.989, 5.522], [0.006, 7.972, 5.522], [-1.995, 9.952, 5.5], [-5.978, 9.952, 5.5], [1.987, 1.987, 5.5], [1.987, 5.97, 5.5], [-1.995, 5.97, 5.5], [-1.978, 9.97, 7.386], [-5.96, 9.97, 7.386], [2.004, 2.006, 7.386], [2.004, 5.988, 7.386], [-1.978, 5.988, 7.386], [-3.99, 9.952, 7.413], [-3.99, 13.934, 7.413], [-0.008, 1.987, 7.413], [-0.008, 5.969, 7.413], [-0.008, 9.952, 7.413], [-1.995, 7.957, 7.413], [-1.995, 11.939, 7.413], [-5.978, 11.939, 7.413], [1.987, 3.974, 7.413], [-1.995, 3.974, 7.413], [-3.982, 7.965, 9.457], [-3.982, 11.947, 9.457], [0.0, 0.0, 9.457], [0.0, 3.982, 9.457], [0.0, 7.965, 9.457], [-1.991, 9.956, 9.457], [-5.974, 9.956, 9.457], [1.991, 1.991, 9.457], [1.991, 5.974, 9.457], [-1.991, 5.974, 9.457], [-2.049, 9.903, 11.389], [-6.036, 9.888, 11.407], [1.958, 1.939, 11.384], [1.947, 5.923, 11.387], [-2.036, 5.93, 11.395], [-3.938, 9.967, 11.486], [-3.939, 13.945, 11.447], [0.05, 2.03, 11.438], [0.037, 5.996, 11.443], [-3.949, 6.015, 11.493], [-1.968, 8.019, 11.479], [-1.97, 11.976, 11.49], [-5.954, 11.987, 11.46], [2.03, 4.033, 11.437], [-1.982, 4.041, 11.447], [-3.991, 7.941, 13.522], [-4.023, 11.89, 13.493], [-7.942, 11.986, 13.398], [0.016, 3.976, 13.379], [0.03, 7.96, 13.425], [-2.043, 9.931, 13.606], [-6.002, 9.972, 13.501], [2.023, 2.045, 13.456], [2.015, 6.002, 13.449], [-1.938, 6.002, 13.498], [-1.887, 9.831, 15.529], [-6.101, 9.899, 15.448], [-5.95, 14.042, 15.399], [2.05, 5.935, 15.416], [-1.832, 5.907, 15.438], [-4.22, 9.958, 15.68], [-4.002, 14.408, 15.518], [-0.027, 1.842, 15.492], [0.12, 6.274, 15.53], [0.008, 9.728, 15.539], [-2.126, 7.89, 15.623], [-2.271, 11.977, 15.601], [-5.817, 12.186, 15.58], [1.704, 4.039, 15.491], [-1.628, 4.037, 15.506], [-2.44, 19.7, 17.584], [-4.3, 17.65, 17.573], [-1.824, 16.695, 17.618], [-3.846, 14.847, 17.588], [-0.902, 14.279, 17.677], [1.539, 13.642, 17.917], [-3.009, 12.261, 17.654], [-0.485, 11.629, 17.784], [2.136, 11.121, 17.681], [0.211, 9.113, 17.626], [-5.231, 20.155, 17.578], [-7.286, 18.306, 17.596], [-3.973, 19.161, 19.657], [-5.963, 17.19, 19.657], [-3.358, 16.455, 19.675], [-1.364, 18.457, 19.653], [-2.659, 13.862, 19.681], [-0.057, 13.145, 19.823], [-0.636, 15.848, 19.73], [-1.987, 11.241, 19.8], [0.679, 10.515, 19.737], [2.737, 12.503, 19.799], [-6.653, 19.802, 19.668], [-4.694, 21.758, 19.694], [-2.448, 19.6, 21.855], [-4.439, 17.608, 21.855], [-1.784, 16.945, 21.855], [-3.776, 14.954, 21.855], [-1.12, 14.29, 21.855], [1.534, 13.626, 21.855], [-3.112, 12.298, 21.855], [-0.457, 11.635, 21.855], [2.198, 10.971, 21.855], [0.207, 8.98, 21.855], [-5.103, 20.263, 21.855], [-7.094, 18.272, 21.855], [-3.997, 19.157, 23.983], [-5.988, 17.166, 23.983], [-3.333, 16.502, 23.983], [-1.342, 18.493, 23.983], [-2.669, 13.847, 23.983], [-0.014, 13.184, 23.983], [-0.678, 15.838, 23.983], [-2.006, 11.192, 23.983], [0.65, 10.528, 23.983], [2.641, 12.52, 23.983], [-6.652, 19.821, 23.983], [-4.66, 21.812, 23.983]]}, "structure_relaxed_by_DFT": {"cell_angstrom": [[3.982, 3.982, 0.0], [-7.965, 11.947, 0.0], [0.0, 0.0, 29.483]], "elements": ["Ba", "Ba", "Ba", "Ba", "Ba", "O", "O", "O", "O", "O", "Ti", "Ti", "Ti", "Ti", "Ti", "O", "O", "O", "O", "O", "O", "O", "O", "O", "O", "Ba", "Ba", "Ba", "Ba", "Ba", "O", "O", "O", "O", "O", "Ti", "Ti", "Ti", "Ti", "Ti", "O", "O", "O", "O", "O", "O", "O", "O", "O", "O", "Ba", "Ba", "Ba", "Ba", "Ba", "O", "O", "O", "O", "O", "Ti", "Ti", "Ti", "Ti", "Ti", "O", "O", "O", "O", "O", "O", "O", "O", "O", "O", "Ru", "Ru", "Ru", "Ru", "Ru", "Ru", "Ru", "Ru", "Ru", "Ru", "Ru", "Ru", "Ru", "Ru", "Ru", "Ru", "Ru", "Ru", "Ru", "Ru", "Ru", "Ru", "Ru", "Ru", "Ru", "Ru", "Ru", "Ru", "Ru", "Ru", "Ru", "Ru", "Ru", "Ru", "Ru", "Ru", "Ru", "Ru", "Ru", "Ru", "Ru", "Ru", "Ru", "Ru", "Ru", "Ru", "Ru", "Ru"], "positions_angstrom": [[-3.976, 7.972, 5.522], [-3.976, 11.954, 5.522], [0.006, 0.007, 5.522], [0.006, 3.989, 5.522], [0.006, 7.972, 5.522], [-1.995, 9.952, 5.5], [-5.978, 9.952, 5.5], [1.987, 1.987, 5.5], [1.987, 5.97, 5.5], [-1.995, 5.97, 5.5], [-1.978, 9.97, 7.386], [-5.96, 9.97, 7.386], [2.004, 2.006, 7.386], [2.004, 5.988, 7.386], [-1.978, 5.988, 7.386], [-3.99, 9.952, 7.413], [-3.99, 13.934, 7.413], [-0.008, 1.987, 7.413], [-0.008, 5.969, 7.413], [-0.008, 9.952, 7.413], [-1.995, 7.957, 7.413], [-1.995, 11.939, 7.413], [-5.978, 11.939, 7.413], [1.987, 3.974, 7.413], [-1.995, 3.974, 7.413], [-3.982, 7.965, 9.457], [-3.982, 11.947, 9.457], [0.0, 0.0, 9.457], [0.0, 3.982, 9.457], [0.0, 7.965, 9.457], [-1.991, 9.956, 9.457], [-5.974, 9.956, 9.457], [1.991, 1.991, 9.457], [1.991, 5.974, 9.457], [-1.991, 5.974, 9.457], [-2.04, 9.912, 11.422], [-6.013, 9.904, 11.407], [1.965, 1.948, 11.391], [1.951, 5.937, 11.391], [-2.035, 5.941, 11.402], [-3.955, 9.975, 11.46], [-3.947, 13.954, 11.437], [0.043, 2.03, 11.428], [0.032, 5.999, 11.435], [-3.951, 6.011, 11.476], [-1.974, 8.009, 11.457], [-1.973, 11.982, 11.476], [-5.955, 11.986, 11.447], [2.023, 4.032, 11.427], [-1.984, 4.031, 11.438], [-3.982, 7.969, 13.514], [-4.002, 11.933, 13.48], [-7.951, 11.986, 13.396], [0.014, 3.99, 13.382], [0.013, 7.975, 13.442], [-2.038, 9.932, 13.501], [-5.98, 9.987, 13.46], [2.015, 2.035, 13.425], [2.015, 5.998, 13.422], [-1.947, 6.002, 13.452], [-1.923, 9.949, 15.485], [-6.051, 9.983, 15.396], [-5.972, 14.029, 15.363], [2.04, 5.964, 15.368], [-1.877, 5.934, 15.392], [-4.142, 9.991, 15.585], [-3.994, 14.306, 15.463], [-0.024, 1.853, 15.446], [0.109, 6.214, 15.482], [0.004, 9.777, 15.513], [-2.091, 7.891, 15.576], [-2.154, 11.982, 15.546], [-5.856, 12.125, 15.505], [1.752, 4.019, 15.447], [-1.688, 4.027, 15.451], [-2.445, 19.663, 17.548], [-4.323, 17.628, 17.532], [-1.833, 16.689, 17.562], [-3.829, 14.836, 17.553], [-0.917, 14.263, 17.634], [1.516, 13.578, 17.799], [-3.036, 12.232, 17.602], [-0.487, 11.611, 17.71], [2.133, 11.088, 17.624], [0.185, 9.073, 17.578], [-5.237, 20.155, 17.533], [-7.275, 18.271, 17.562], [-3.979, 19.135, 19.589], [-5.975, 17.154, 19.612], [-3.359, 16.431, 19.606], [-1.364, 18.44, 19.607], [-2.67, 13.824, 19.629], [-0.032, 13.128, 19.742], [-0.655, 15.825, 19.654], [-2.022, 11.166, 19.695], [0.669, 10.484, 19.651], [2.692, 12.485, 19.716], [-6.665, 19.765, 19.603], [-4.692, 21.744, 19.64], [-2.456, 19.572, 21.733], [-4.447, 17.581, 21.733], [-1.792, 16.917, 21.733], [-3.783, 14.926, 21.733], [-1.128, 14.262, 21.733], [1.527, 13.598, 21.733], [-3.119, 12.271, 21.733], [-0.464, 11.607, 21.733], [2.19, 10.944, 21.733], [0.199, 8.952, 21.733], [-5.111, 20.236, 21.733], [-7.102, 18.244, 21.733], [-4.004, 19.13, 23.86], [-5.996, 17.138, 23.86], [-3.341, 16.474, 23.86], [-1.349, 18.466, 23.86], [-2.677, 13.82, 23.86], [-0.022, 13.156, 23.86], [-0.686, 15.811, 23.86], [-2.013, 11.165, 23.86], [0.642, 10.501, 23.86], [2.633, 12.492, 23.86], [-6.659, 19.793, 23.86], [-4.668, 21.784, 23.86]]}, "run_times": ["search of a film's placings with PET-MAD (123 atoms): 147 s on 16 vCPUs (AMD EPYC).", "r²SCAN+rVV10 relaxation of a slab, 5 runs (48 to 123 atoms): 58 to 1,278 s each on 16 vCPUs (AMD EPYC, Intel Xeon).", "r²SCAN+rVV10 levels of a slab (123 atoms): 112 s on 16 vCPUs (Intel Xeon)."]}